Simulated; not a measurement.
{"formula": "Sc4ZrAl2", "space_group": "R-3m", "property": "relaxed structure and formation energy", "method": {"name": "r²SCAN", "program": "dft", "known_error": "On alloys and other crystals with few anions or none in our tests, it missed measured formation enthalpies by 0.05 eV per atom and volumes by 1.5% on average. Its competing phases and elements may have used any of our builds. Put on one zero, their energies agreed within 0.13 meV per atom in nine of ten, but about one magnetic run in fifty ended in another state."}, "notes": ["A learned potential took the relaxation's first steps, and DFT finished it. No distortion of lower symmetry was looked for, except any that an order of spins or orbitals brings, so the crystal may be unstable against one.", "The hull is built from a list of measured and predicted phases of these elements, in the same method. Most of those were relaxed by a learned potential and then loosely by DFT, which in a few left the potential's cell as it was.", "In our tests the cohesive energies of 22 transition metals missed by 0.4 eV per atom on average, and a compound carries its elements' errors in proportion.", "The states at the Fermi level are averaged over about 0.1 eV.", "A label such as Sc1 counts that element's sites, in the structure's order.", "The formation energy is relative to hcp Sc (ferromagnetic in r²SCAN, unlike the real metal; the moments lower that metal by about 40 meV per Sc atom), ω-Zr (lower in r²SCAN than its usual form) and fcc Al.", "Our list of phases has no other structure of this formula, so none was compared."], "caution": "Some of these results are doubtful; see the notes after them.", "structure": {"cell": {"a": 4.88, "c": 22.071}, "sites": [["Sc", "6c", 0, 0, 0.1353], ["Sc", "6c", 0, 0, 0.4085], ["Zr", "3a", 0, 0, 0], ["Al", "6c", 0, 0, 0.2709]], "relaxed_in": "r²SCAN", "before_relaxation": {"source": "a calculated one from the Alexandria database", "space_group": "R-3m", "cell": {"a": 4.886, "c": 22.004}, "sites": [["Sc", "6c", 0, 0, 0.1354], ["Sc", "6c", 0, 0, 0.4084], ["Zr", "3a", 0, 0, 0], ["Al", "6c", 0, 0, 0.2709]]}}, "values": {"formation_energy_eV_per_atom": -0.26, "energy_above_hull_meV_per_atom": 79, "cohesive_energy_eV_per_atom": 4.4, "band_gap_eV": 0.0, "states_at_fermi_level_per_eV_per_atom": 0.89, "unenhanced_sommerfeld_coefficient_mJ_per_K2_per_mol_of_atoms": 2.11, "density_g_per_cm3": 3.56, "volume_Å3_per_atom": 21.68, "magnetic_order": "antiferromagnetic", "kind_of_order_is_decided_in_this_method": false, "net_moment_μB_per_formula_unit": 0.0, "dimensions_of_bonding": 3, "is_polar": false, "nearest_neighbours_Å": {"Sc–Al": 2.83, "Sc–Zr": 2.99}, "neighbours": {"Sc1": "1 Zr at 2.99 Å, 4 Al (1 at 2.99 and 3 at 3.24 Å) and 6 Sc (3 at 3.11 and 3 at 3.14 Å)", "Sc2": "4 Al (3 at 2.83 and 1 at 3.04 Å), 3 Sc at 3.11 Å and 3 Zr at 3.27 Å", "Zr": "8 Sc (2 at 2.99 and 6 at 3.27 Å) and 6 Al at 3.14 Å", "Al": "8 Sc at 2.83 to 3.24 Å and 3 Zr at 3.14 Å"}, "shortest_distances_of_other_pairs_Å": {"Al–Al": 3.94}, "lowest_mixture_of_other_formulas": [{"formula": "Sc3Al", "space_group": "P6_3/mmc", "share_of_atoms": 0.762, "formation_energy_eV_per_atom": -0.295, "structure_is_from": "the Materials Project"}, {"formula": "Zr4Al3", "space_group": "P6/mmm", "share_of_atoms": 0.2, "formation_energy_eV_per_atom": -0.512, "structure_is_from": "the Materials Project"}, {"formula": "Zr3Al", "space_group": "Pm-3m", "share_of_atoms": 0.038, "formation_energy_eV_per_atom": -0.309, "structure_is_from": "the Materials Project"}], "energy_above_that_mixture_meV_per_atom": 79}, "notes_on_the_results": {"notes": ["The magnetic order is undecided, since the lowest states are too close to rank with confidence. Only some starts reach its moments, and DFT often gives such a metal moments that the real one lacks, so this one's may not be real."]}, "run_times": {"relaxation_and_ground_state": ["The learned potential PET-MAD, first guess at the structure, which DFT may not use (7 atoms): 10 s on 4 vCPUs (Intel Xeon).", "r²SCAN single point, 16 runs: from 5 s (7 atoms, 196 k-points, light settings) to 22 s (14 atoms, 98 k-points, spin-polarised, light settings) on 4 vCPUs (AMD EPYC), summing to 3.5 min.", "r²SCAN single point, 5 runs (14 atoms, spin-polarised): from 14 s (128 k-points, light settings) to 27 s (392 k-points) on 16 vCPUs (AMD EPYC), summing to 88 s.", "r²SCAN relaxation, 3 runs (spin-polarised): from 14 s (7 atoms, 256 k-points, 7 steps) to 46 s (14 atoms, 392 k-points, 4 steps) on 16 vCPUs (AMD EPYC), summing to 76 s.", "r²SCAN single point with band energies (14 atoms, 392 k-points, bands at 88 k-points, spin-polarised): 44 s on 16 vCPUs (AMD EPYC).", "Together these used 70 vCPU-minutes."]}}